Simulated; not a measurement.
{"formula": "Cs2ZrAs2", "space_group": "Ibam", "property": "relaxed structure and formation energy", "method": {"name": "r²SCAN+rVV10", "program": "dft"}, "notes": ["A learned potential took the relaxation's first steps, and DFT finished it. No distortion of lower symmetry was looked for, except any that an order of spins or orbitals brings, so the crystal may be unstable against one.", "The hull is built from a list of measured and predicted phases of these elements, in the same method. Most of those were relaxed by a learned potential and then loosely by DFT, which in a few left the potential's cell as it was.", "In our tests the cohesive energies of 22 transition metals missed by 0.4 eV per atom on average, and a compound carries its elements' errors in proportion.", "Our list of phases has no other structure of this formula, so none was compared."], "caution": "Some of these results are doubtful; see the notes after them.", "values": {"formation_energy_eV_per_atom": -0.889, "energy_above_hull_meV_per_atom": 0, "cohesive_energy_eV_per_atom": 3.62, "band_gap_eV": 0.87, "gap_is_direct": true, "least_direct_gap_eV": 0.87, "density_g_per_cm3": 4.26, "volume_Å3_per_atom": 39.56, "magnetic_order": "none", "dimensions_of_bonding": 3, "is_polar": false, "nearest_neighbours_Å": {"Zr–As": 2.62, "Cs–As": 3.64}, "neighbours": {"Cs": "5 As at 3.64 to 3.89 Å [1 more As at 4.32 Å]", "Zr": "4 As at 2.62 Å and 2 Zr at 3.48 Å [ZrAs₄ tetrahedron, angles 97 to 117°]", "As": "2 Zr at 2.62 Å (83° apart) and 5 Cs at 3.64 to 3.89 Å"}, "lowest_mixture_of_other_formulas": [{"formula": "Cs8ZrAs4", "space_group": "Fd-3m", "share_of_atoms": 0.459, "formation_energy_eV_per_atom": -0.666, "structure_is_by_analogy": true}, {"formula": "ZrAs", "space_group": "P6_3/mmc", "share_of_atoms": 0.329, "formation_energy_eV_per_atom": -1.352, "structure_is_from": "the Materials Project"}, {"formula": "Cs5As4", "space_group": "C2/m", "share_of_atoms": 0.212, "formation_energy_eV_per_atom": -0.624, "structure_is_by_analogy": true}], "energy_above_that_mixture_meV_per_atom": -6}, "structure": {"cell": {"a": 7.859, "b": 14.471, "c": 6.957}, "sites": [["Cs", "8j", 0.1386, 0.3457, 0], ["Zr", "4a", 0, 0, 0.25], ["As", "8j", 0.1769, 0.0951, 0]], "relaxed_in": "r²SCAN+rVV10", "before_relaxation": {"source": "a calculated one from the Alexandria database", "space_group": "Ibam", "cell": {"a": 8.015, "b": 14.684, "c": 7.033}, "sites": [["Cs", "8j", 0.1439, 0.3466, 0], ["Zr", "4a", 0, 0, 0.25], ["As", "8j", 0.1749, 0.0945, 0]]}}, "notes_on_the_results": {"notes": ["In a separate calculation of its elastic constants at 0 K, a strain lowered the structure's energy, so it came out mechanically unstable. These values are for it undistorted.", "Through its 4 As, Zr shares edges with 2 Zr. That count leaves out Cs.", "The formation energy is relative to bcc Cs, ω-Zr (lower in r²SCAN+rVV10 than its usual form) and grey As.", "The relaxed crystal is itself among the listed phases, one from Alexandria.", "No moments survive from a start with parallel spins.", "The band gap is direct, at the zone-boundary point k = (0, 1, 0). Here k is in the reciprocal axes of the conventional cell.", "At its size, the gap in r²SCAN+rVV10 is typically 20 to 40% too narrow, by our tests, and can be under half the real one."], "on_the_method": {"known_error": "On compounds with a large volume per atom in our tests, it missed measured formation enthalpies by 0.06 eV per atom and volumes by 1.7% on average. Its competing phases and elements may have used any of our builds. Put on one zero, their energies agreed within 0.13 meV per atom in nine of ten, but about one magnetic run in fifty ended in another state."}}, "run_times": {"relaxation_and_ground_state": ["The learned potential PET-MAD, first guess at the structure, which DFT may not use (10 atoms): 11 s on 4 vCPUs (AMD EPYC).", "r²SCAN+rVV10 single point, 2 runs (10 atoms): 17 s (32 k-points, spin-polarised) and 18 s (128 k-points) on 4 vCPUs (AMD EPYC).", "r²SCAN+rVV10 relaxation, 2 runs (10 atoms): 8 s (120 k-points, 2 steps) and 9 s (48 k-points, 6 steps) on 16 vCPUs (AMD EPYC).", "r²SCAN+rVV10 single point with band energies (10 atoms, 72 k-points, bands at 76 k-points): 9 s on 16 vCPUs (AMD EPYC).", "r²SCAN+rVV10 single point with band energies (10 atoms, 72 k-points, bands at 11 k-points): 16 s on 4 vCPUs (AMD EPYC).", "Together these used 11 vCPU-minutes."]}}